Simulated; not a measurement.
{"series": "Ni in place of Sc at the grain boundaries of Al3Sc (L12)", "what_changes": "the boundary", "about": "These values are gathered from the members' own records, and the series may have further members that aren't given here. A pair of members is compared in the methods that have both. The methods disagree on it if two put it in opposite orders, each by more than any stated margin, and it's otherwise too close to tell if one is within that margin. Signs are counted likewise. A percentage is null where the mean size is within the margin. Agreement between methods doesn't show that they're right.", "quantities": [{"quantity": "segregation energy, in eV: the guest's lowest form at the boundary less its lowest in the bulk, so negative where it's bound", "methods_and_checks": ["r²SCAN relaxations, from a learned potential's search, with the other methods as single points on those structures, scaled to their own lattices. They're at 0 K, with one guest in a small periodic cell. A guest is kept to its named sort of site, in the bulk too, though it may prefer another. In our tests on 6 cases in conducting compounds, twice the area moved the lowest segregation energy by 0.03 eV on average (3% of the mean size, and at most 0.05 eV), and the change in the work of separation by 0.02 eV on average (2% of the mean size, and at most 0.03 eV). Harder searches on other potentials found a form over 0.05 eV lower, in the bulk or at the boundary, in 1 of 20 random cases, and on the faces in 1 of 20. The wider cells were of NiAl, RuAl and TiN, the searches were in those, ZrN and TaN, and neither had a silicide or an antisite. Too few measurements could be compared to pass or fail our segregation energies in conducting compounds. Against the only one, a loosely measured free energy in NiAl, r²SCAN bound the guest too strongly, by 438% of the measured size."], "members": [{"member": "Σ5 (210)[001] symmetric tilt boundary", "r²SCAN": -1.21, "PBEsol": -1.13, "RPBE": -1.01}, {"member": "Σ3 (112)[1-10] symmetric tilt boundary", "r²SCAN": -1.12, "PBEsol": -1.06, "RPBE": -0.91}, {"member": "Σ5 (310)[001] symmetric tilt boundary", "r²SCAN": -1.22, "PBEsol": -1.09, "RPBE": -0.94}], "agreement": {"margin": 0.05, "all methods": {"on_each_member's_sign": {"agree": 3, "disagree": 0}, "on_each_pair's_order": {"agree": 1, "disagree": 0, "too_close_to_tell": 2}}, "PBEsol against r²SCAN": {"on_each_member's_sign": {"agree": 3, "disagree": 0}, "on_each_pair's_order": {"agree": 1, "disagree": 0, "too_close_to_tell": 2}, "mean_difference": 0.09, "mean_absolute_difference_as_percent_of_the_mean_size": 7.6, "mean_absolute_difference_in_changes_between_members_as_percent_of_their_mean_size": 70.0}, "RPBE against r²SCAN": {"on_each_member's_sign": {"agree": 3, "disagree": 0}, "on_each_pair's_order": {"agree": 1, "disagree": 0, "too_close_to_tell": 2}, "mean_difference": 0.23, "mean_absolute_difference_as_percent_of_the_mean_size": 19.4, "mean_absolute_difference_in_changes_between_members_as_percent_of_their_mean_size": 80.0}}}, {"quantity": "change in the ideal work of separation, in eV for each guest, when the boundary is parted into two free faces, with the guest in its lowest form on or just under either face", "methods_and_checks": ["r²SCAN relaxations, from a learned potential's search, with the other methods as single points on those structures, scaled to their own lattices. They're at 0 K, with one guest in a small periodic cell. A guest is kept to its named sort of site, in the bulk too, though it may prefer another. In our tests on 6 cases in conducting compounds, twice the area moved the lowest segregation energy by 0.03 eV on average (3% of the mean size, and at most 0.05 eV), and the change in the work of separation by 0.02 eV on average (2% of the mean size, and at most 0.03 eV). Harder searches on other potentials found a form over 0.05 eV lower, in the bulk or at the boundary, in 1 of 20 random cases, and on the faces in 1 of 20. The wider cells were of NiAl, RuAl and TiN, the searches were in those, ZrN and TaN, and neither had a silicide or an antisite. Too few measurements could be compared to pass or fail our changes to cohesion in conducting compounds. r²SCAN had the right sign for 0 of 2 guests that mechanical tests find to strengthen NiAl's boundaries, or for 2 of 2 with the guest left where the cut finds it. No other compound was checked."], "members": [{"member": "Σ5 (210)[001] symmetric tilt boundary", "r²SCAN": 0.08, "PBEsol": 0.0, "RPBE": 0.08}, {"member": "Σ3 (112)[1-10] symmetric tilt boundary", "note": "In r²SCAN, on the faces, the cell without the guest is magnetic, which may be an artefact. ", "r²SCAN": -1.0, "PBEsol": -1.03, "RPBE": -0.82}, {"member": "Σ5 (310)[001] symmetric tilt boundary", "r²SCAN": -0.1, "PBEsol": -0.29, "RPBE": -0.24}], "agreement": {"margin": 0.05, "all methods": {"on_each_member's_sign": {"agree": 2, "disagree": 0, "too_close_to_tell": 1}, "on_each_pair's_order": {"agree": 3, "disagree": 0}}, "PBEsol against r²SCAN": {"on_each_member's_sign": {"agree": 2, "disagree": 0, "too_close_to_tell": 1}, "on_each_pair's_order": {"agree": 3, "disagree": 0}, "mean_difference": -0.1, "mean_absolute_difference_as_percent_of_the_mean_size": 25.4, "mean_absolute_difference_in_changes_between_members_as_percent_of_their_mean_size": 14.8}, "RPBE against r²SCAN": {"on_each_member's_sign": {"agree": 3, "disagree": 0}, "on_each_pair's_order": {"agree": 3, "disagree": 0}, "mean_difference": 0.0133, "mean_absolute_difference_as_percent_of_the_mean_size": 27.1, "mean_absolute_difference_in_changes_between_members_as_percent_of_their_mean_size": 29.6}}}]}